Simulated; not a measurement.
{"formula": "Mg4Ga3", "space_group": "P6_3/m", "property": "relaxed structure and formation energy", "method": {"name": "r²SCAN", "program": "dft", "known_error": "On alloys and other crystals with few anions or none in our tests, it missed measured formation enthalpies by 0.05 eV per atom and volumes by 1.5% on average. Its competing phases and elements may have used any of our builds. Put on one zero, their energies agreed within 0.13 meV per atom in nine of ten, but about one magnetic run in fifty ended in another state."}, "notes": ["A learned potential took the relaxation's first steps, and DFT finished it. No distortion of lower symmetry was looked for, except any that an order of spins or orbitals brings, so the crystal may be unstable against one.", "The hull is built from a list of measured and predicted phases of these elements, in the same method. Most of those were relaxed by a learned potential and then loosely by DFT, which in a few left the potential's cell as it was.", "The states at the Fermi level are averaged over about 0.1 eV.", "A label such as Mg1 counts that element's sites, in the structure's order.", "The formation energy is relative to hcp Mg and α-Ga."], "values": {"formation_energy_eV_per_atom": -0.066, "energy_above_hull_meV_per_atom": 99, "cohesive_energy_eV_per_atom": 2.26, "band_gap_eV": 0.0, "states_at_fermi_level_per_eV_per_atom": 0.37, "unenhanced_sommerfeld_coefficient_mJ_per_K2_per_mol_of_atoms": 0.86, "density_g_per_cm3": 3.74, "volume_Å3_per_atom": 19.41, "magnetic_order": "none", "dimensions_of_bonding": 3, "is_polar": false, "nearest_neighbours_Å": {"Mg–Ga": 2.84}, "neighbours": {"Mg1": "9 Ga (3 at 2.98 and 6 at 3.03 Å) and 3 Mg at 3.08 Å [anticuboctahedron]", "Mg2": "5 Ga at 2.84 to 3.19 Å and 7 Mg (4 at 3.05, 1 at 3.08 and 2 at 3.20 Å) [anticuboctahedron]", "Ga": "8 Mg at 2.84 to 3.19 Å and 4 Ga (2 at 2.95 and 2 at 3.16 Å) [anticuboctahedron]"}, "lowest_mixture_of_other_formulas": [{"formula": "MgGa", "space_group": "Cmcm", "share_of_atoms": 0.571, "formation_energy_eV_per_atom": -0.173, "structure_is_by_analogy": true}, {"formula": "Mg2Ga", "space_group": "P-62c", "share_of_atoms": 0.429, "formation_energy_eV_per_atom": -0.154, "structure_is_from": "the Materials Project"}], "energy_above_that_mixture_meV_per_atom": 99}, "structure": {"cell": {"a": 8.045, "c": 4.849}, "sites": [["Mg", "2c", "1/3", "2/3", 0.25], ["Mg", "6h", 0.0208, 0.2391, 0.25], ["Ga", "6h", 0.4693, 0.3832, 0.25]], "relaxed_in": "r²SCAN", "before_relaxation": {"source": "a calculated one from the Open Quantum Materials Database", "space_group": "P6_3/m", "cell": {"a": 8.058, "c": 4.94}, "sites": [["Mg", "2c", "1/3", "2/3", 0.25], ["Mg", "6h", 0.0311, 0.2409, 0.25], ["Ga", "6h", 0.4717, 0.3804, 0.25]]}}, "notes_on_the_results": {"notes": ["Another structure of this formula, one from Alexandria in space group P-3, lies 60 meV per atom below the crystal. That structure has a formation energy of −0.126 eV per atom and 19.4 Å³ per atom, and is listed with 21 atoms in its primitive cell. On its own mesh of k-points, that structure's gap is zero in r²SCAN.", "No moments survive from a start with parallel spins."]}, "run_times": {"relaxation_and_ground_state": ["The learned potential PET-MAD, first guess at the structure, which DFT may not use (14 atoms): 11 s on 4 vCPUs (AMD EPYC).", "r²SCAN single point, 2 runs (14 atoms): 11 s (175 k-points, light settings) and 19 s (45 k-points, spin-polarised) on 4 vCPUs (Intel Xeon).", "r²SCAN single point, 2 runs (14 atoms): 7 s (175 k-points, spin-polarised, light settings) and 11 s (490 k-points) on 16 vCPUs (Intel Xeon).", "r²SCAN relaxation, 2 runs (14 atoms): 12 s (200 k-points, 5 steps) and 25 s (490 k-points, 6 steps) on 16 vCPUs (Intel Xeon).", "r²SCAN single point with band energies (14 atoms, 200 k-points, bands at 108 k-points): 15 s on 16 vCPUs (Intel Xeon).", "Together these used 21 vCPU-minutes."]}}